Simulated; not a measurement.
{"formula": "AgSnO(PO4)", "space_group": "C2/c", "property": "point defect", "of": {"defect": "F on O's site", "site": ["O", "4e", 0, 0.0827, 0.25]}, "method": {"name": "HSE06 supercell at one k-point, with the atoms held where r²SCAN left them after a search in PBEsol, and corrected for its size", "program": "VASP 6.6.1, with our DFT code for the band gap and the permittivities, and pydefect 0.10.1 for the correction"}, "notes": ["Only the nearest neighbours are listed, so longer bonds may be left out.", "The remaining notes are on the crystal's structure and ground state.", "r²SCAN puts Cu's and Ag's filled d levels too high, so such a compound's gap is typically 0.8 to 1.5 eV too narrow, and can close."], "caution": "Some of these results are doubtful; see the notes after them.", "values": {"host_band_gap_eV": 3.19, "stable_charges": null, "transition_levels": [{"charges": "+1/-1", "above_valence_band_eV": null, "below_conduction_band_eV": null}]}, "structure": {"cell": {"a": 6.944, "b": 8.795, "c": 7.253, "beta": 116.1}, "sites": [["Ag", "4e", 0, 0.3363, 0.25], ["Sn", "4a", 0, 0, 0], ["P", "4e", 0, 0.6818, 0.25], ["O", "4e", 0, 0.0827, 0.25], ["O", "8f", 0.0905, 0.2173, 0.6317], ["O", "8f", 0.1779, 0.4233, 0.9006]], "relaxed_in": "r²SCAN", "starting_structure": "a calculated one from the Alexandria database"}, "ground_state": {"method": "r²SCAN", "program": "our DFT code", "energy_above_hull_meV_per_atom": 30, "magnetic_order": "none"}, "notes_on_the_results": {"notes": ["Charges from +1 to −1 were calculated, in a supercell of 80 atoms whose images lie 10.3 Å apart. There, at one mean-value k-point, away from Γ, VASP relaxed 13 defect structures with PBEsol, and then, with r²SCAN, the best at each charge that the defect held. A relaxation stops, often at its first step in the second functional, once it is predicted to gain under 4 meV more in the first or 8 meV in the second, and that gain is counted. One that runs out of steps may have up to 50 meV left. The size correction (after Kumagai and Oba) uses a static permittivity of 8.1 to 11.5 by axis. Of three sites it is on the one that is lowest at a charge of +1, by 0.59 and 0.72 eV in PBEsol. Its other charges were started only there, and on another site its levels may differ.", "VASP then ran HSE06 on three of the defect's structures and on the perfect cell, with the atoms held. Those are the states that were stable in r²SCAN or might become so, and the hybrid hasn't tested any other charge. The valence-band top is the perfect cell's highest level, moved by r²SCAN's step from its k-point to the true top, and the gap of 3.2 eV is HSE06's by our DFT code. These values leave out spin–orbit coupling, which narrows the ground state's gap by 0.06 eV.", "As the Fermi level rises through the gap, the defect's charge seems to go from +1 to −1. (+1/−1) isn't settled: at a charge of 0, the study in r²SCAN, with self-interaction taken out, traps its electron, and the hybrid binds it less than that study does, and by under 0.6 eV if at all, on a structure from that study. Whatever that state's energy, the charges +1 and −1 cross 2.77 eV above the valence-band top and 0.42 eV below the conduction-band bottom, so the donor level is at least that deep. The charge of −1 may not be stable at all, since the state at a charge of 0 may lie lower.", "Counting from the valence-band top, the study from r²SCAN's energies, in the same gap, has (+1/0) at 2.54 eV; (0/−1) unsettled at 2.96 eV. That study's energy at a charge of 0 isn't plain r²SCAN's, whose self-interaction tends to spread a carrier. The trapped electron's energy is taken from its orbital, as calculated in the same structure without that carrier. Not all of that study's levels are settled.", "At a charge of +1, it has 2 Sn at 2.06 Å and 1 Ag at 2.37 Å, where O had 2 Sn at 1.95 Å and 1 Ag at 2.23 Å. At a charge of −1, it has 1 Sn at 1.94 Å and 1 Ag at 2.31 Å, where O had 2 Sn at 1.95 Å and 1 Ag at 2.23 Å (of which 1 Sn is now 2.52 Å away), and lies 0.7 Å off the site.", "With self-interaction taken out, the study in r²SCAN traps an electron 0.65 eV from the conduction-band bottom, at a charge of 0. Methods can differ by half an eV or more on such a carrier, even on one structure.", "These further numbers aren't settled. A state at a charge of 0 isn't counted, since a carrier is bound less than in r²SCAN with its self-interaction taken out. If it is counted, then by HSE06's own states, at +1, 0 and −1, the metastable (+1/0) lies 0.15 eV below the conduction-band bottom.", "HSE06 often makes so wide a gap too narrow, by a few tenths of an eV or, in the widest, by over 2 eV, so levels may lie further from one edge or both than is given, and one just inside the true gap may be missed."], "on_the_method": {"known_error": "Twenty donors' levels were 0.13 eV from measured ones on average, but the eight deeper than 0.1 eV were 0.3 off and the worst 1.2."}}, "run_times": {"this_property": ["Our DFT code, r²SCAN single point (16 atoms, 48 k-points): 16 s on 4 vCPUs (Intel Xeon).", "Our DFT code, HSE06 single point with band energies (16 atoms, 48 k-points, bands at 2 k-points): 29 s on 16 vCPUs (AMD EPYC).", "Our DFT code, r²SCAN single point with band energies (16 atoms, 100 k-points, bands at 4 k-points): 20 s on 4 vCPUs (Intel Xeon).", "Our DFT code, r²SCAN DFPT Γ-point phonons, permittivity and Born charges with their ground state (16 atoms, 84 k-points, further k-points of its own for the field's response): 1.9 min on 16 vCPUs (Intel Xeon).", "pydefect, finite-size charge corrections, 17 runs: 2 to 3 s each on 4 vCPUs, summing to 38 s.", "Its runs, timed or not, include those on the perfect crystal, and the semilocal search for the defect's structures."]}}